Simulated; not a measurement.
{"formula": "BaCa2Pd9", "space_group": "R-3m", "property": "electric field gradients and quadrupole couplings", "method": {"name": "r²SCAN", "program": "our DFT code", "known_error": "In our tests on 74 crystals, 83 quadrupole couplings of various elements lay typically 10% from the measured ones, and within 25% four times in five, though small ones can be far off."}, "notes": ["The gradients are for atoms at rest. Vzz is the tensor's principal value of largest size. A coupling is the size of eQVzz/h, for the isotope's tabulated quadrupole moment Q (Stone, IAEA, INDC(NDS)-0833, 2021). A site's number counts its element's sites in the structure's order."], "caution": "Some of these results are doubtful; see the notes after them.", "values": {"sites": {"Ba": {"Vzz_1e21_V_per_m2": 7.71, "asymmetry": 0.0, "Vzz_axis": "along c", "isotope": "137Ba", "quadrupole_coupling_size_MHz": 44.0, "highest_NQR_line_MHz": 22.0}, "Ca": {"Vzz_1e21_V_per_m2": 0.64, "asymmetry": 0.0, "isotope": "43Ca", "quadrupole_coupling_size_MHz": 0.628, "highest_NQR_line_MHz": 0.135}, "Pd1": {"Vzz_1e21_V_per_m2": -5.96, "asymmetry": 0.0, "isotope": "105Pd", "quadrupole_coupling_size_MHz": 95.1, "highest_NQR_line_MHz": 28.5}, "Pd2": {"Vzz_1e21_V_per_m2": -6.74, "asymmetry": 0.0, "isotope": "105Pd", "quadrupole_coupling_size_MHz": 108, "highest_NQR_line_MHz": 32.3}, "Pd3": {"Vzz_1e21_V_per_m2": -7.12, "asymmetry": 0.66, "isotope": "105Pd", "quadrupole_coupling_size_MHz": 114, "highest_NQR_line_MHz": 31.8}}}, "structure": {"cell": {"a": 5.442, "c": 26.607}, "sites": [["Ba", "3a", 0, 0, 0], ["Ca", "6c", 0, 0, 0.1412], ["Pd", "3b", 0, 0, 0.5], ["Pd", "6c", 0, 0, 0.3325], ["Pd", "18h", 0.1654, 0.8346, 0.2476]], "relaxed_in": "r²SCAN", "starting_structure": "a calculated one from the Alexandria database"}, "ground_state": {"method": "r²SCAN", "program": "our DFT code", "energy_above_hull_meV_per_atom": 0, "magnetic_order": "none"}, "notes_on_the_results": {"notes": ["The gradient at Pd1, Pd2 and Pd3 is what is left of large parts that cancel. In our repeats of gradients over 0.3 × 10²¹ V/m² that passed our other checks, our DFT code's and VASP's sizes differed by over a quarter at 3 of 36 sites of Pd and 12 of 55 of Pt.", "At Ca, Pd1, Pd2 and Pd3, a coarser mesh of k-points may change the gradient by up to a quarter, or by 0.04 × 10²¹ V/m² where it is small."]}, "run_times": {"this_property": ["Our DFT code, r²SCAN single point with electric field gradients (12 atoms, 864 k-points): 13 s on 16 vCPUs (AMD EPYC).", "Our DFT code, r²SCAN single point with electric field gradients (12 atoms, 500 k-points): 28 s on 4 vCPUs (AMD EPYC).", "Together these used 5.3 vCPU-minutes."]}}